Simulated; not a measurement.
{"formula": "K2MgI2Br2", "space_group": "C2/m", "property": "relaxed structure and formation energy", "method": {"name": "r²SCAN+rVV10", "program": "dft"}, "notes": ["A learned potential took the relaxation's first steps, and DFT finished it. No distortion of lower symmetry was looked for, except any that an order of spins or orbitals brings, so the crystal may be unstable against one.", "The values with spin–orbit coupling rest on a further run, with no atom moved. All the others leave it out.", "The hull is built from a list of measured and predicted phases of these elements, in the same method. Most of those were relaxed by a learned potential and then loosely by DFT, which in a few left the potential's cell as it was.", "The formation energy is relative to bcc K, hcp Mg, solid I₂ and solid Br₂.", "Our list of phases has no other structure of this formula, so none was compared.", "The gap of a halide in r²SCAN+rVV10 is typically 25 to 35% too narrow, by our tests.", "With spin–orbit coupling a gap in r²SCAN+rVV10 is usually too narrow, so it needn't be nearer the real one than the gap without."], "values": {"formation_energy_eV_per_atom": -1.636, "energy_above_hull_meV_per_atom": 65, "cohesive_energy_eV_per_atom": 3.0, "band_gap_eV": 4.21, "gap_is_direct": false, "least_direct_gap_eV": 4.28, "density_g_per_cm3": 3.49, "volume_Å3_per_atom": 35.13, "magnetic_order": "none", "formation_energy_with_spin_orbit_eV_per_atom": -1.626, "band_gap_with_spin_orbit_eV": 4.07, "least_direct_gap_with_spin_orbit_eV": 4.07, "dimensions_of_bonding": 3, "is_polar": false, "nearest_neighbours_Å": {"Mg–Br": 2.56, "Mg–I": 3.02, "K–Br": 3.17}, "neighbours": {"K": "3 Br (2 at 3.17 and 1 at 3.30 Å) and 4 I (2 at 3.63 and 2 at 3.72 Å)", "Mg": "2 Br at 2.56 Å (180° apart) and 4 I at 3.02 Å [MgBr₂I₄ octahedron]", "I": "2 Mg at 3.02 Å (93° apart) and 4 K (2 at 3.63 and 2 at 3.72 Å)", "Br": "1 Mg at 2.56 Å and 3 K (2 at 3.17 and 1 at 3.30 Å)"}, "lowest_mixture_of_other_formulas": [{"formula": "KI", "space_group": "Fm-3m", "share_of_atoms": 0.571, "formation_energy_eV_per_atom": -1.693, "structure_is_from": "the Materials Project"}, {"formula": "MgBr2", "space_group": "P-3m1", "share_of_atoms": 0.429, "formation_energy_eV_per_atom": -1.71, "structure_is_from": "the Materials Project"}], "energy_above_that_mixture_meV_per_atom": 65}, "structure": {"cell": {"a": 16.064, "b": 4.371, "c": 8.085, "beta": 119.98}, "sites": [["K", "4i", 0.1537, 0, 0.6143], ["Mg", "2a", 0, 0, 0], ["I", "4i", 0.4739, 0, 0.2281], ["Br", "4i", 0.1814, 0, 0.2362]], "relaxed_in": "r²SCAN+rVV10", "before_relaxation": {"source": "a calculated one from the Alexandria database", "space_group": "C2/m", "cell": {"a": 16.395, "b": 4.486, "c": 8.15, "beta": 119.32}, "sites": [["K", "4i", 0.1579, 0, 0.6192], ["Mg", "2a", 0, 0, 0], ["I", "4i", 0.4766, 0, 0.23], ["Br", "4i", 0.1789, 0, 0.2282]]}}, "notes_on_the_results": {"notes": ["Through its 4 I and 2 Br, Mg shares edges with 2 Mg. That count leaves out K.", "No moments survive from a start with parallel spins.", "The band gap is indirect, from a point near k = (1, 0.41, 0) to Γ. The least direct gap lies at Γ. Here k is in the reciprocal axes of the conventional cell."], "on_the_method": {"known_error": "On compounds with a large volume per atom in our tests, it missed measured formation enthalpies by 0.06 eV per atom and volumes by 1.7% on average. Its competing phases and elements may have used any of our builds. Put on one zero, their energies agreed within 0.13 meV per atom in nine of ten, but about one magnetic run in fifty ended in another state."}}, "run_times": {"relaxation_and_ground_state": ["The learned potential PET-MAD, first guess at the structure, which DFT may not use (7 atoms): 9 s on 4 vCPUs (AMD EPYC).", "r²SCAN+rVV10 single point, 2 runs (7 atoms): 7 s (24 k-points) and 14 s (45 k-points, spin-polarised) on 4 vCPUs (Intel Xeon).", "r²SCAN+rVV10 relaxation (7 atoms, 45 k-points, 6 steps): 18 s on 4 vCPUs (Intel Xeon).", "r²SCAN+rVV10 relaxation (7 atoms, 200 k-points, 3 steps): 14 s on 16 vCPUs (Intel Xeon).", "r²SCAN+rVV10 single point with band energies (7 atoms, 48 k-points, bands at 106 k-points): 10 s on 16 vCPUs (Intel Xeon).", "r²SCAN+rVV10 single point with band energies, 2 runs (7 atoms, 48 k-points): 11 s (bands at 19 k-points) and 12 s (bands at 24 k-points) on 4 vCPUs (Intel Xeon).", "r²SCAN+rVV10+SOC single point with band energies, 2 runs (7 atoms, 24 k-points): 9 s (bands at 11 k-points) and 20 s (with a search for the band edges over many further k-points) on 16 vCPUs (Intel Xeon).", "Together these used 19 vCPU-minutes."]}}